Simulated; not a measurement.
{"formula": "AgGaS2", "space_group": "Pna2_1", "property": "point defect", "of": {"defect": "N on S's site", "site": ["S", "4a", 0.0589, 0.6083, 0.6545]}, "method": {"name": "HSE06 supercell at one k-point, with the atoms held where r²SCAN left them after a search in PBEsol, and corrected for its size", "program": "VASP 6.6.1, with our DFT code for the band gap and the permittivities, and pydefect 0.10.1 for the correction"}, "notes": ["Only the nearest neighbours are listed, so longer bonds may be left out.", "The remaining notes are on the crystal's structure and ground state.", "r²SCAN puts Cu's and Ag's filled d levels too high, so such a compound's gap is typically 0.6 to 1.1 eV too narrow, and can close."], "caution": "Some of these results are doubtful; see the notes after them.", "values": {"host_band_gap_eV": 2.38, "stable_charges": [0, -1], "transition_levels": [{"charges": "0/-1", "above_valence_band_eV": 0.63, "below_conduction_band_eV": 1.76}]}, "structure": {"cell": {"a": 6.631, "b": 8.043, "c": 6.478}, "sites": [["Ag", "4a", 0.0856, 0.1263, 0], ["Ga", "4a", 0.0689, 0.6261, 0.008], ["S", "4a", 0.0589, 0.6083, 0.6545], ["S", "4a", 0.1001, 0.1404, 0.6097]], "relaxed_in": "r²SCAN", "starting_structure": "a guess, made by putting other elements into another crystal's structure, and relaxing or resizing it with learned potentials"}, "ground_state": {"method": "r²SCAN", "program": "our DFT code", "energy_above_hull_meV_per_atom": 0, "magnetic_order": "none"}, "notes_on_the_results": {"notes": ["Charges from +3 to −1 were calculated, in a supercell of 64 atoms whose images lie 12.3 Å apart. There, at one mean-value k-point, away from Γ, VASP relaxed 18 defect structures with PBEsol, and then, with r²SCAN, the best at each charge that the defect held. A relaxation stops, often at its first step in the second functional, once it is predicted to gain under 4 meV more in the first or 8 meV in the second, and that gain is counted. One that runs out of steps may have up to 50 meV left. The size correction (after Kumagai and Oba) uses a static permittivity of 8.7 to 9.1 by axis. Of two sites it is on the one that is lowest at a charge of −1, by 0.06 eV in PBEsol. Its other charges were started only there, and on another site its levels may differ.", "VASP then ran HSE06 on four of the defect's structures and on the perfect cell, with the atoms held. Those are the states that were stable in r²SCAN or might become so, and the hybrid hasn't tested any other charge. The valence-band top is the perfect cell's highest level, moved by r²SCAN's step from its k-point to the true top, and the gap of 2.4 eV is HSE06's by our DFT code.", "As the Fermi level rises through the gap, the defect's charge goes from 0 to −1. (0/−1) lies 0.63 eV above the valence-band top and 1.76 eV below the conduction-band bottom. No positive state was found to be stable in the gap (though the crossing (+2/0) lies only 0.06 eV inside the valence band).", "Counting from the valence-band top, the study from r²SCAN's energies, in the same gap, has (0/−1) at 0.80 eV.", "At a charge of −1, it has 2 Ga at 1.86 Å and 2 Ag at 2.25 Å, where S had 2 Ga at 2.28 Å and 2 Ag at 2.56 Å. At a charge of 0, with one unpaired electron and 50% of the atoms' spin on one N, it has 2 Ga at 1.92 Å and 2 Ag at 2.21 Å, where S had 2 Ga at 2.28 Å and 2 Ag at 2.56 Å, and lies 0.3 Å off the site.", "At a charge of +2, HSE06 leaves a force of 0.7 eV/Å, net of any in the perfect cell, on an atom of a localised state that misses being stable by 0.12 eV, so that state might gain up to some tenths of an eV by relaxing.", "At a charge of 0 at least one starting structure didn't settle, or rearranged the whole cell, and is left out.", "Another form of this crystal is 3 meV per atom lower, so this one may be unstable to a distortion that this supercell can't hold."], "on_the_method": {"known_error": "Only two deep acceptors' levels were checked, which were 0.06 and 0.13 eV deeper than measured."}}, "run_times": {"this_property": ["Our DFT code, r²SCAN single point (16 atoms, 36 k-points): 17 s on 4 vCPUs (AMD EPYC).", "Our DFT code, HSE06 single point with band energies (16 atoms, 36 k-points, bands at 1 k-point): 1.8 min on 16 vCPUs (AMD EPYC).", "Our DFT code, r²SCAN single point with band energies (16 atoms, 64 k-points, bands at 4 k-points): 21 s on 4 vCPUs (AMD EPYC).", "Our DFT code, r²SCAN DFPT Γ-point phonons, permittivity and Born charges with their ground state (16 atoms, 48 k-points, further k-points of its own for the field's response): 1.9 min on 16 vCPUs (AMD EPYC).", "pydefect, finite-size charge corrections, 27 runs: 2 to 3 s each on 4 vCPUs, summing to 55 s.", "Its runs, timed or not, include those on the perfect crystal, and the semilocal search for the defect's structures."]}}